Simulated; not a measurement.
{"step": "Ru(C2H4)F4* → RuF4* + C2H4*", "face": "Ru(0001)", "about": "Part of a network of reactions for the thermal atomic layer deposition of Ru on itself. The slab was cut from the crystal at rev-vdW-DF2's lattice (a = 2.711, c = 4.276 Å), and is 6.4 Å thick, with its lowest 50% of atoms held. In rev-vdW-DF2's tests of this slab with Cl, CO and an adatom, a finer k-mesh than the energies' moved an energy of adsorption by up to 0.01 eV (0.5%), a wider cell (where the site was the same) by 0.01 eV (0.6%), and more held layers by 0.07 eV (3.3%), where the percentages are of those energies' mean size.", "method": "Plane-wave PAW DFT in our DFT code. rev-vdW-DF2 made the structures and vibrations, from starts that learned potentials proposed, and r²SCAN+rVV10, optB88-vdW and RPBE are single points on those structures. optB88-vdW is close kin to rev-vdW-DF2, so their agreement shows little, and RPBE has no dispersion, so it binds large fragments too weakly. A star marks what is adsorbed. Each fragment is alone in its cell on a clean face, where a film that grows is crowded and rough. Energies are electronic, with no zero-point energy unless they say so. The slab is Ru64, with its lowest 32 atoms held, in a cell of 1.02 nm² by 25 Å, with a dipole correction. Its k-mesh is 2×2 shifted for structures and 3×3 shifted for energies, which are extrapolated from a Gaussian smearing of 0.2 eV. Each energy had a search for lower electronic states. rev-vdW-DF2's also tested for a magnet, and the other methods have spin only where it found one. Wavenumbers are with the slab held still, so by the reduced mass the stretch of a bond to one of its atoms is too low, by up to about half where that atom is much the lighter. Reactants and products are each at their lowest found, and apart, from runs that aren't among those timed here. Atoms count as bonded within 1.22 times the sum of their covalent radii plus 0.1 Å, and hollows of different stacking aren't told apart.", "search": "The learned potential PET-MAD began 32 scans, and refined the lowest, which it also tried at 24 other places. Another learned potential climbed from 32 copies of the lowest tops. DFT tried 2 of the lowest paths, and a lower one may exist. Moves between sites and conformers are taken to be faster than the step. One calculator jumped between all these structures, which is the likely cause of any warning on its trajectory's energy.", "known_errors": ["Against 15 barriers of small molecules on Ru, Rh, Ir and NiAl, derived from measurements (three are those of functionals that match molecular beams, one of them RPBE), the mean absolute error was 0.41 eV (46% of the mean size) in rev-vdW-DF2, 0.50 (55%) in r²SCAN+rVV10, 0.35 (39%) in optB88-vdW and 0.16 (18%) in RPBE. On average rev-vdW-DF2 put the 7 from the gas 0.56 eV (77%) too low, the 5 splittings on the surface 0.29 eV (31%) too low and the 3 recombinations 0.28 eV (22%) too high. In rev-vdW-DF2, 29 differences between them of over 0.2 eV (0.87 on average) were 58% off, and 86% had the right sign. So rev-vdW-DF2 missed our pass mark (0.2 eV and 25%, with differences under 50% off and 85% right in sign). RPBE met it. Trends between faces are barely tested. No measured case had a halogen, a precursor or a large ligand, or was on Mo or a silicide.", "In all 26 whole reactions that were checked against tabulated enthalpies (of metal halides, carbonyls and RuO₄), all four methods put the way from the gaseous precursor to the film too far uphill, by a mean 1.6 to 1.9 eV a molecule (47% to 57% of the mean size). Their spread doesn't show this error, and how it's shared among the steps is unknown.", "A random 162 steps were searched again on PET-MAD alone, about three times as hard and from another seed. In rev-vdW-DF2 its top was over 0.1 eV lower (about 14% of a typical barrier) in 24, and that much higher in 11. Only 10 of the lower ones were converged saddles that lead to the products, and those were at most 0.5 eV lower.", "As a test of the program alone, VASP made r²SCAN+rVV10 single points on the same structures for 1099 steps of smaller fragments without spin. Its barriers differed from our DFT code's by a mean 0.004 eV (0.6% of their mean size), and by at most 0.03."], "outcome": "The top is a saddle that was converged on DFT's forces, with a negative curvature along its mode. DFT relaxations from its two sides gave the structures before and after it. Those could stop at 0.05 eV/Å, so either may be a shelf and no true minimum.", "top_above_the_reactants_eV": {"r²SCAN+rVV10": 0.69, "optB88-vdW": 0.83, "RPBE": 0.92}, "reaction_energy_eV": {"rev-vdW-DF2": -0.28, "r²SCAN+rVV10": -0.29, "optB88-vdW": -0.13, "RPBE": 0.11, "range": "0.40 eV, 198% of their mean size (0.16 eV without RPBE)", "signs": "differ, but only by RPBE's"}, "rates": {"about": "By transition-state theory, at kT/h over the highest in free energy of the top and the two sides, with no tunnelling, diffusion or count of equivalent paths. Where two fragments meet, a constant is per site, and is to be multiplied by both coverages. The adsorbate's atoms vibrate harmonically on a rigid slab, with imaginary modes and those under 50 cm⁻¹ raised to that, which understates the entropy of what is loosely bound.", "°C": [200, 300, 400], "forward": {"rev-vdW-DF2_zero_point_change_to_the_top_eV": -0.11, "rev-vdW-DF2_prefactor_over_the_top_at_300_°C_per_s": "2.3e+12", "log10_rate_constant_per_s": {"rev-vdW-DF2": [6.8, 7.8, 8.5], "r²SCAN+rVV10": [6.2, 7.3, 8.1], "optB88-vdW": [4.7, 6.1, 7.0], "RPBE": [3.8, 5.3, 6.4], "range": [3.0, 2.5, 2.1], "range_without_RPBE": [2.1, 1.7, 1.5]}}, "backward": {"rev-vdW-DF2_zero_point_change_to_the_top_eV": 0.0, "rev-vdW-DF2_prefactor_over_the_top_at_300_°C_per_s": "5.2e+12", "log10_rate_constant_per_s": {"rev-vdW-DF2": [3.0, 4.7, 5.9], "r²SCAN+rVV10": [2.2, 4.1, 5.4], "optB88-vdW": [2.5, 4.3, 5.5], "RPBE": [4.1, 5.7, 6.7], "range": [1.9, 1.6, 1.3], "range_without_RPBE": [0.8, 0.6, 0.5]}}}, "in_rev-vdW-DF2": {"apart": {"Ru(C2H4)F4*": "Ru to 2 Ru; F to 1 Ru (×4)", "RuF4*": "Ru to 1 Ru; F to 1 Ru (×4)", "C2H4*": "C to 2 Ru (×2); H to 1 Ru (×2)"}, "along_the_path": {"before": {"eV_against_the_top_on_the_structures_mesh": -0.5, "parting_Ru1–C5_Å": 2.11, "bonded": "Ru to 3 Ru; C to 3 Ru; H to 1 Ru; F to 1 Ru (×3)"}, "top": {"eV_against_the_top_on_the_structures_mesh": 0.0, "parting_Ru1–C5_Å": 2.99, "bonded": "Ru to 3 Ru; C to 3 Ru; H to 1 Ru; C to 1 Ru; F to 1 Ru (×3)"}, "after": {"eV_against_the_top_on_the_structures_mesh": -0.92, "parting_Ru1–C5_Å": 3.89, "bonded": "Ru to 3 Ru; C to 3 Ru; H to 1 Ru; C to 1 Ru; F to 1 Ru (×3)"}}, "at_the_top": {"bonds_to_the_slab_Å": {"Ru1–Ru(s)": [2.48, 2.55, 2.8], "C2–Ru(s)": [2.21, 2.28, 2.4], "H4–Ru(s)": [1.95], "C5–Ru(s)": [2.2], "F8–Ru(s)": [2.12], "F9–Ru(s)": [2.13], "F10–Ru(s)": [2.17]}, "own_bonds_Å": {"C2–H4": 1.16, "C2–C5": 1.45, "Ru1–F8": 2.01, "Ru1–F9": 2.02, "Ru1–F10": 2.03, "Ru1–F11": 1.92}, "bader_charge_e": -1.38, "bader_charges_e": {"Ru1": 1.22, "C2": -0.3, "C5": -0.16, "F8": -0.6, "F9": -0.58, "F10": -0.61, "F11": -0.58}, "work_function_eV": {"clean": 5.3, "with_it": 5.88}, "d_band_centre_of_the_bonded_atoms_when_clean_eV": -1.46, "largest_move_of_a_slab_atom_Å": 0.16, "wavenumbers_cm-1": "57i 59 66 87 126 146 163 171 188 204 262 271 273 308 329 376 421 429 472 558 637 723 903 942 1073 1110 1164 1259 1400 2354 2588 2994 3071", "structure_Å": "Ru1 0.00 0.00 2.05; C2 3.79 -0.59 1.71; H3 3.85 0.50 2.01; H4 4.81 -1.08 1.93; C5 2.68 -1.30 2.33; H6 2.84 -2.33 2.64; H7 2.06 -0.74 3.05; F8 1.19 1.62 2.13; F9 -1.68 1.10 2.22; F10 -1.17 -1.66 2.02; F11 0.27 -0.25 3.93; Ru(s) 1.09 1.16 0.06; Ru(s) -0.36 -1.39 0.03; Ru(s) -1.68 1.08 0.09; Ru(s) 2.39 -1.29 0.15; Ru(s) 5.13 -1.30 0.02; Ru(s) 3.78 1.09 0.00"}}, "run_times": ["a search for a fragment's poses with the learned potential PET-MAD (75 atoms): 484 s on 16 vCPUs (AMD EPYC).", "a search for a step's saddles with the learned potential PET-MAD (75 atoms): 1,695 s on 16 vCPUs (AMD EPYC).", "rev-vdW-DF2 search for a saddle and its ends in our DFT code, with the learned potential PET-MAD choosing the steps, 2 runs (75 atoms): 1,049 to 1,361 s each on 16 vCPUs (AMD EPYC, Intel Xeon).", "rev-vdW-DF2 relaxation of a slab in our DFT code (64 atoms): 29 s on 16 vCPUs (AMD EPYC).", "rev-vdW-DF2 single point on a slab in our DFT code, with a search for lower electronic states, 3 runs (64 to 75 atoms): 18 to 420 s each on 16 vCPUs (AMD EPYC).", "r²SCAN+rVV10 single point on a slab in our DFT code, with a search for lower electronic states, 2 runs (64 to 75 atoms): 115 to 274 s each on 16 vCPUs (AMD EPYC, Intel Xeon).", "optB88-vdW single point on a slab in our DFT code, with a search for lower electronic states, 2 runs (64 to 75 atoms): 35 to 169 s each on 16 vCPUs (AMD EPYC, Intel Xeon).", "RPBE single point on a slab in our DFT code, with a search for lower electronic states, 2 runs (64 to 75 atoms): 31 to 62 s each on 16 vCPUs (AMD EPYC).", "searches for saddles and their ends with a learned potential, and not DFT (75 atoms): 32 s on one shared H100.", "rev-vdW-DF2 force constants of an adsorbate by finite differences in our DFT code, 2 runs (75 atoms): 615 to 2,182 s each on 16 vCPUs (AMD EPYC, Intel Xeon)."]}